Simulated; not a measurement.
{"formula": "BaB2O4", "space_group": "Imma", "property": "relaxed structure and formation energy", "method": {"name": "r²SCAN", "program": "dft", "known_error": "On oxides and halides in our tests, it missed measured formation enthalpies by 0.07 eV per atom and volumes by 1% on average. Its competing phases and elements may have used any of our builds. Put on one zero, their energies agreed within 0.13 meV per atom in nine of ten, but about one magnetic run in fifty ended in another state."}, "notes": ["A learned potential took the relaxation's first steps, and DFT finished it. No distortion of lower symmetry was looked for, except any that an order of spins or orbitals brings, so the crystal may be unstable against one.", "The hull is built from a list of measured and predicted phases of these elements, in the same method. Most of those were relaxed by a learned potential and then loosely by DFT, which in a few left the potential's cell as it was.", "A label such as O1 counts that element's sites, in the structure's order.", "The formation energy is relative to bcc Ba, α-rhombohedral B and O₂ molecules.", "The gap in r²SCAN is typically 20 to 30% too narrow, by our tests."], "values": {"formation_energy_eV_per_atom": -2.868, "energy_above_hull_meV_per_atom": 35, "cohesive_energy_eV_per_atom": 6.55, "band_gap_eV": 5.58, "gap_is_direct": false, "least_direct_gap_eV": 5.7, "density_g_per_cm3": 4.74, "volume_Å3_per_atom": 11.15, "magnetic_order": "none", "dimensions_of_bonding": 3, "is_polar": false, "nearest_neighbours_Å": {"B–O": 1.46, "Ba–O": 2.73}, "neighbours": {"Ba": "10 O (4 at 2.73, 4 at 2.85 and 2 at 2.95 Å)", "B": "4 O (2 at 1.46, 1 at 1.47 and 1 at 1.55 Å)", "O1": "2 B at 1.46 Å (141° apart) and 2 Ba at 2.73 Å", "O2": "2 B at 1.47 and 1.55 Å (85° apart) and 3 Ba (2 at 2.85 and 1 at 2.95 Å)"}, "shortest_distances_of_other_pairs_Å": {"Ba–Ba": 3.66}, "lowest_mixture_of_other_formulas": [{"formula": "BaB4O7", "space_group": "Pnma", "share_of_atoms": 0.571, "formation_energy_eV_per_atom": -2.807, "structure_is_from": "the Materials Project"}, {"formula": "Ba2B2O5", "space_group": "P2_1/c", "share_of_atoms": 0.429, "formation_energy_eV_per_atom": -2.974, "structure_is_from": "the Materials Project"}], "energy_above_that_mixture_meV_per_atom": 11}, "measured": ["Measured on BaB2O4 (R3c): band gap 6.2 eV (direct).", "Measured on BaB2O4 (β, R3c): band gap 6.2 eV.", "Measured on BaB2O4 (β, R3c): band gap 6.43 eV (single crystal, 298 K, direct).", "Measured on BaB2O4 (β, R3c): density 3.849 g/cm³.", "Measured on Ba3(B3O6)2 (β, R3c): density 3.85 g/cm³ (calculated from X-ray cell, X-ray diffraction).", "Measured on BaB2O4 (β, R3c): density 3.85 g/cm³ (298 K).", "Measured on BaB2O4 (R3c): volume 13.88 Å³/atom (223 K, diffraction).", "Measured on BaB2O4 (R3c): volume 13.87 Å³/atom (298 K, diffraction).", "Measured on BaB2O4 (R3c): volume 13.84 Å³/atom (123 K, diffraction)."], "structure": {"cell": {"a": 4.722, "b": 10.159, "c": 6.506}, "sites": [["Ba", "4e", 0, 0.25, 0.0349], ["B", "8h", 0, 0.0435, 0.642], ["O", "8g", 0.25, 0.5909, 0.25], ["O", "8h", 0, 0.096, 0.4192]], "relaxed_in": "r²SCAN", "before_relaxation": {"source": "a calculated one from the Open Quantum Materials Database", "space_group": "C2/c", "cell": {"a": 11.058, "b": 6.478, "c": 4.727, "beta": 114.49}, "sites": [["Ba", "4e", 0, 0.2121, 0.25], ["B", "8f", 0.2054, 0.3924, 0.9517], ["O", "8f", 0.1528, 0.1675, 0.9059], ["O", "8f", 0.1573, 0.4947, 0.6505]]}}, "notes_on_the_results": {"notes": ["The crystal's relaxation began in space group C2/c with 14 atoms in the primitive cell, and ended within 0.03 Å of the higher symmetry of space group Imma.", "Through its 10 O, Ba shares faces with 2 Ba, edges with 4 Ba and 6 B, and corners with 8 B. Through its 4 O, B shares edges with 3 Ba and 1 B, and corners with 4 Ba and 2 B (B–O–B 141°).", "The crystal lies 35 meV per atom above another structure of this formula, one from our own calculations in space group P2_1/c. That structure has a formation energy of −2.903 eV per atom and 12.0 Å³ per atom, and is listed with 28 atoms in its primitive cell. On its own mesh of k-points, that structure's gap is 6.1 eV in r²SCAN.", "Another structure of this formula, a measured one (COD 2015570) in space group R3c, lies 26 meV per atom below the crystal.", "No moments survive from a start with parallel spins.", "The band gap is indirect, from the zone-boundary point k = (0, 1, 0) to Γ. The least direct gap lies at Γ. Here k is in the reciprocal axes of the conventional cell."]}, "run_times": {"relaxation_and_ground_state": ["The learned potential PET-MAD, first guess at the structure, which DFT may not use (14 atoms): 10 s on 4 vCPUs (AMD EPYC).", "r²SCAN single point, 2 runs (14 atoms): 16 s (60 k-points, spin-polarised) and 16 s (256 k-points) on 4 vCPUs (AMD EPYC).", "r²SCAN relaxation (14 atoms, 60 k-points, 7 steps): 19 s on 4 vCPUs (AMD EPYC).", "r²SCAN single point with band energies, 2 runs (14 atoms, 72 k-points): 9 s (bands at 8 k-points) and 14 s (bands at 79 k-points) on 4 vCPUs (AMD EPYC).", "Together these used 5.6 vCPU-minutes."]}}